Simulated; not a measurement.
{"formula": "K2AtBr", "space_group": "R-3m", "property": "relaxed structure and formation energy", "method": {"name": "r²SCAN+rVV10", "program": "our DFT code", "known_error": "On compounds with a large volume per atom in our tests, it missed measured formation enthalpies by 0.06 eV per atom and volumes by 1.7% on average."}, "notes": ["A learned potential took the relaxation's first steps, and DFT finished it. No distortion of lower symmetry was looked for, except any that an order of spins or orbitals brings, so the crystal may be unstable against one.", "The values with spin–orbit coupling rest on a further run, with no atom moved. All the others leave it out. In our tests on six compounds, our DFT code and VASP differed by 0.01 eV per atom on average in the coupling's effect on the formation energy.", "The hull is built from a list of measured and predicted phases of these elements, in the same method. Most of those were relaxed by a learned potential and then loosely by DFT, which in a few left the potential's cell as it was.", "The formation energy is relative to bcc K, solid At₂ (a calculated form, as the solid has never been made) and solid Br₂.", "Our list of phases has no other structure of this formula, so none was compared.", "Nearly all the compounds of At from which the hull is built are copies of like elements' compounds, so a missing competing phase is likelier than usual.", "Spin–orbit coupling, left out unless a result names it, is strong in At. In our r²SCAN tests it raised four astatides' formation energies by 0.2 eV per At atom, lowered KAtF₄'s by as much, and narrowed the astatides' gaps by up to 0.9 eV.", "Astatine has no stable isotope, so this crystal is radioactive.", "The gap in r²SCAN+rVV10 is typically 20 to 30% too narrow, by our tests.", "With spin–orbit coupling a gap in r²SCAN+rVV10 is usually too narrow, so it needn't be nearer the real one than the gap without."], "structure": {"cell": {"a": 4.84, "c": 23.853}, "sites": [["K", "6c", 0, 0, 0.2417], ["At", "3a", 0, 0, 0], ["Br", "3b", 0, 0, 0.5]], "relaxed_in": "r²SCAN+rVV10", "before_relaxation": {"source": "a guess, made by putting other elements into another crystal's structure, with its cell estimated from like compounds, by learned potentials and a fit to DFT's volumes", "space_group": "R-3m", "cell": {"a": 4.901, "c": 24.343}, "sites": [["K", "6c", 0, 0, 0.2394], ["At", "3a", 0, 0, 0], ["Br", "3b", 0, 0, 0.5]]}}, "values": {"formation_energy_eV_per_atom": -1.724, "energy_above_hull_meV_per_atom": 11, "band_gap_eV": 3.63, "gap_is_direct": true, "least_direct_gap_eV": 3.63, "density_g_per_cm3": 3.79, "volume_Å3_per_atom": 40.32, "magnetic_order": "none", "formation_energy_with_spin_orbit_eV_per_atom": -1.664, "band_gap_with_spin_orbit_eV": 2.79, "least_direct_gap_with_spin_orbit_eV": 2.79, "dimensions_of_bonding": 3, "is_polar": false, "nearest_neighbours_Å": {"K–Br": 3.32, "K–At": 3.55}, "neighbours": {"K": "3 Br at 3.32 Å and 3 At at 3.55 Å [KBr₃At₃ octahedron, angles 86 to 94°]", "At": "6 K at 3.55 Å", "Br": "6 K at 3.32 Å"}, "lowest_mixture_of_other_formulas": [{"formula": "KBr", "space_group": "Fm-3m", "share_of_atoms": 0.5, "formation_energy_eV_per_atom": -1.979, "structure_is_from": "the Materials Project"}, {"formula": "KAt", "space_group": "Fm-3m", "share_of_atoms": 0.5, "formation_energy_eV_per_atom": -1.491, "structure_is_by_analogy": true}], "energy_above_that_mixture_meV_per_atom": 11}, "notes_on_the_results": {"notes": ["The relaxed crystal is itself among the listed phases, one built by analogy with a form of K₂IBr.", "No moments survive from a start with parallel spins.", "The band gap is direct, at Γ."]}, "run_times": {"relaxation_and_ground_state": ["The learned potential PET-MAD, first guess at the structure, which DFT may not use (4 atoms): 14 s on 4 vCPUs (AMD EPYC).", "Our DFT code, r²SCAN+rVV10 single point, 2 runs (4 atoms): 12 s (32 k-points) and 23 s (64 k-points, spin-polarised) on 4 vCPUs (Intel Xeon).", "Our DFT code, r²SCAN+rVV10 relaxation, 2 runs (4 atoms): 25 s (256 k-points, 2 steps) and 2.7 min (64 k-points, 19 steps) on 4 vCPUs (Intel Xeon).", "Our DFT code, r²SCAN+rVV10 single point with band energies, 2 runs (4 atoms, 64 k-points): 10 s (bands at 7 k-points) and 16 s (bands at 48 k-points) on 4 vCPUs (Intel Xeon).", "Our DFT code, r²SCAN+rVV10+SOC single point with band energies (4 atoms, 32 k-points, bands at 6 k-points): 30 s on 4 vCPUs (Intel Xeon).", "Our DFT code, r²SCAN+rVV10+SOC single point with band energies (4 atoms, 32 k-points, with a search for the band edges over many further k-points): 31 s on 16 vCPUs (Intel Xeon).", "Together these used 28 vCPU-minutes."]}}